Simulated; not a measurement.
{"formula": "PaSnBr6", "space_group": "C2/m", "property": "refractive index and optical absorption", "method": {"name": "r²SCAN+rVV10 by independent particles, moved to HSE06's gap, without excitons, local fields, phonons or spin–orbit coupling", "program": "dft", "known_error": "We have no test on magnets, and in our tests on 54 other crystals with direct gaps over 1.2 eV, it missed the refractive index measured below the gap by 3% on average."}, "notes": ["Spin–orbit coupling, which is left out, splits a partly filled f shell, and may change the gap and this spectrum markedly.", "The onsets share the error of HSE06's gap. We have no test on such magnets, and in our tests on four magnetic dioxides of actinides HSE06 missed the measured gap by 0.3 eV on average.", "The remaining notes are on the crystal's structure and ground state.", "Few compounds of Pa have been made, so a missing competing phase is likelier than usual.", "A partly filled 5f shell has several states in r²SCAN, and a calculation can end in one that is up to 0.1 eV per atom above the lowest, with another gap and another ranking of the magnetic orders.", "r²SCAN puts the filled 5f levels of protactinium too high and the empty ones too low, so the real gap may be much wider than r²SCAN's, as it was by 1.5 to 2 eV in our tests of three dioxides.", "With spin–orbit coupling a gap in r²SCAN+rVV10 is usually too narrow, so it needn't be nearer the real one than the gap without.", "r²SCAN+rVV10 can choose the wrong magnetic order, or give one to a crystal that really has none."], "caution": "Some of these results are doubtful; see the notes after them.", "values": {"refractive_index_at_long_wavelengths": 1.96, "electronic_permittivity": 3.83, "refractive_index_at_589_nm": 2.01, "refractive_index_at_589_nm_by_polarisation": {"along b": 1.93, "at 7° from c": 2.04, "nearly perpendicular to the bc plane": 2.05}, "birefringence_at_long_wavelengths": 0.107, "birefringence_at_589_nm": 0.123, "abbe_number": 25, "onset_of_direct_absorption_at_1_per_μm_eV": 4.37, "onset_above_band_gap_eV": 1.27, "onset_of_direct_absorption_at_10_per_μm_eV": 5.15, "direct_absorption_at_589_nm_per_μm": 0, "efficiency_of_an_ideal_solar_cell_0.5_μm_thick_by_direct_absorption_percent": 0.4}, "structure": {"cell": {"a": 7.171, "b": 11.615, "c": 7.13, "beta": 106.69}, "sites": [["Pa", "2a", 0, 0, 0], ["Sn", "2d", 0, 0.5, 0.5], ["Br", "4i", 0.2537, 0, 0.7684], ["Br", "8j", 0.2319, 0.1668, 0.2456]], "relaxed_in": "r²SCAN+rVV10", "starting_structure": "a calculated one from the Alexandria database"}, "ground_state": {"method": "r²SCAN+rVV10", "program": "dft", "energy_above_hull_meV_per_atom": 30, "magnetic_order": "antiferromagnetic", "kind_of_order_is_decided_in_this_method": false}, "notes_on_the_results": {"notes": ["Every transition is moved up by 2.00 eV, which makes the least direct gap 3.11 eV, as in HSE06. That is also its band gap, to within 0.02 eV.", "The transition across r²SCAN+rVV10's least direct gap is forbidden or nearly so: its Kane energy 2|p|²/m is under 0.01 eV. No transition at that point up to 3.0 eV higher has a mean Kane energy of 1 eV.", "Direct absorption that is under 1 per μm, but can still matter in a thick piece, begins at the least direct gap of 3.11 eV.", "Some polarisation reaches 1 per μm at 4.33 eV, and at 4.59 eV all of them do, a spread of 0.25 eV. The first polarisation lies along b and the last at 50° from c, 90° apart.", "Up to 10 eV, the mean ε₂, smoothed by 0.1 eV, has peaks of 5.6 at 6.1 eV and 7.3 at 7.8 eV.", "Sunlight (AM1.5G) offers 1.3 mA/cm² above the band gap of 3.10 eV, of which a film 500 nm thick on a mirror, with no reflection at its front, absorbs 0.2. With only the radiative loss of a perfect absorber with that gap, a film's efficiency would be 0.4%. That is as uncertain as the absorption near the edge.", "The shift exceeds the gap that it corrects, so the strength of the absorption near the edge is uncertain. Where that absorption is strong, the index is uncertain too, even at long wavelengths. In a magnet one shift for all transitions is crude, and those within an ion's own shell, which colour many such crystals, are missing. Local fields would lower the index and the absorption most for light polarised perpendicular to its layers. In our tests on four layered semiconductors, that index less the one within the layers was 0.2 to 0.6 too high, so a large birefringence may be half the real one, and a small one many times too small or of the wrong sign. With Pa, spin–orbit coupling could lower the edge by anything from almost nothing to about 1.2 eV, and no value from this spectrum is corrected for that. If p, d or f levels of Pa form a band edge, spin–orbit coupling mixes them, which can brighten a weak or forbidden transition, though not one that parity forbids, and can shrink the spread between polarisations. r²SCAN+rVV10 misplaces the f levels of Pa, so the transitions from or to them are unreliable.", "The remaining notes are on the crystal's structure and ground state.", "The ground state's moments on protactinium are the spins alone, without the orbital moments that spin–orbit coupling brings. The real moments on protactinium, and their order, may be quite different, or they may vanish.", "The magnetic order is undecided, since the lowest states are too close to rank with confidence.", "The gap depends on the order: in r²SCAN+rVV10 and on the same k-points, another state, with a net moment of 1.0 μB per formula unit, has a gap that is 0.13 eV narrower."]}, "run_times": {"this_property": ["HSE06 single point with band energies, 2 runs (16 atoms, 12 k-points, bands at 4 k-points, spin-polarised): 3.8 to 7.5 min each on 16 vCPUs.", "PBEsol+U single point, 2 runs (16 atoms, 9 k-points, spin-polarised): 10 to 14 s each on 4 vCPUs (Intel Xeon).", "PBEsol+U search for the lowest filling of the orbitals (16 atoms, 9 k-points, spin-polarised, light settings): 49 s on 4 vCPUs (AMD EPYC).", "r²SCAN+rVV10 single point with independent-particle optics, 2 runs (16 atoms, 96 k-points, spin-polarised): 86 s (1 k-point for the optics, 52 empty bands) and 23 min (121 empty bands, k·p interpolation between the k-points) on 16 vCPUs (Intel Xeon).", "Together these used 9.6 vCPU-hours."]}}